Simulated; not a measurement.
{"formula": "Cd4ZnSe5", "space_group": "R3m", "property": "point defect", "of": {"defect": "Se vacancy", "site": ["Se", "3a", 0, 0, 0.4523]}, "method": {"name": "HSE06 supercell at one k-point, with the atoms held where r²SCAN+rVV10 left them after a search in PBEsol, and corrected for its size", "program": "VASP 6.6.1, with our DFT code for the band gap and the permittivities, and pydefect 0.10.1 for the correction", "known_error": "Seven anion vacancies' levels were 0.5 eV from measured ones on average."}, "notes": ["Charges from +2 to 0 were calculated, in a supercell of 70 atoms whose images lie 11.2 Å apart. There, at one mean-value k-point, away from Γ, VASP relaxed nine defect structures with PBEsol, and then, with r²SCAN+rVV10, the best at each charge that the defect held. A relaxation stops, often at its first step in the second functional, once it is predicted to gain under 4 meV more in the first or 8 meV in the second, and that gain is counted. One that runs out of steps may have up to 50 meV left. The size correction (after Kumagai and Oba) uses a static permittivity of 9.7 to 10.1 by axis. Of three sites it is on the one that is lowest at a charge of +2, by 0.16 and 0.18 eV in PBEsol. Its other charges were started only there, and on another site its levels may differ. Of the five sites that Se has, only three were calculated.", "Only the nearest neighbours are listed, so longer bonds may be left out."], "caution": "Some of these results are doubtful; see the notes after them.", "structure": {"cell": {"a": 4.24, "c": 52.336}, "sites": [["Cd", "3a", 0, 0, 0], ["Cd", "3a", 0, 0, 0.1965], ["Cd", "3a", 0, 0, 0.4018], ["Cd", "3a", 0, 0, 0.5983], ["Zn", "3a", 0, 0, 0.7986], ["Se", "3a", 0, 0, 0.0503], ["Se", "3a", 0, 0, 0.2468], ["Se", "3a", 0, 0, 0.4523], ["Se", "3a", 0, 0, 0.6485], ["Se", "3a", 0, 0, 0.8452]], "relaxed_in": "r²SCAN+rVV10", "starting_structure": "a calculated one from the Alexandria database"}, "values": {"host_band_gap_eV": 1.57, "stable_charges": [2, 0], "further_charges_may_be_stable": true, "transition_levels": [{"charges": "+2/0", "above_valence_band_eV": 1.33, "below_conduction_band_eV": 0.24}]}, "ground_state": {"method": "r²SCAN+rVV10", "program": "our DFT code", "energy_above_hull_meV_per_atom": 18, "magnetic_order": "none"}, "notes_on_the_results": {"notes": ["VASP then ran HSE06 on three of the defect's structures and on the perfect cell, with the atoms held. Those are the states that were stable in r²SCAN or might become so, and the hybrid hasn't tested any other charge. The valence-band top is the perfect cell's highest level, moved by r²SCAN's step from its k-point to the true top, and the gap of 1.6 eV is HSE06's by our DFT code.", "As the Fermi level rises through the gap, the defect's charge seems to go from +2 to 0. (+2/0) lies 1.33 eV above the valence-band top and 0.24 eV below the conduction-band bottom. It takes more than one electron at once (negative U), and there the charge +1 lies 0.18 eV higher by a hydrogen-like estimate. No negative state was found to be stable in the gap.", "Counting from the valence-band top, the study from r²SCAN+rVV10's energies, in the same gap, has (+2/0) at 1.10 eV.", "At a charge of +2, its 3 nearest Zn (at first 2.54 Å away) move about 0.8 Å outwards, and its nearest Cd (at first 2.64 Å away) moves about 0.7 Å outwards. At a charge of 0, one Cd atom nearby moves 1.1 Å towards the site, and then has 1 Zn at 2.62 Å and 3 Se at 2.78 to 3.01 Å.", "No run was made at a negative charge, since the search stops where PBEsol shows no level of the defect's own for more electrons, so such a state isn't ruled out.", "The study in r²SCAN has these doubts, which the hybrid hasn't tested. A separate search, for the crystal's doping limits, found this defect lower, with a formation energy at the valence-band top of 3.04 eV at a charge of −1, though perhaps on another site. So a stable charge or a level may be missing or wrong here.", "The remaining notes are on the crystal's structure and ground state.", "At its size, the gap in r²SCAN+rVV10 is typically 20 to 40% too narrow, by our tests, and can be under half the real one."]}, "run_times": {"this_property": ["Our DFT code, r²SCAN single point, 2 runs (10 atoms): 15 s (49 k-points) and 31 s (169 k-points) on 4 vCPUs (AMD EPYC).", "Our DFT code, r²SCAN single point with band energies, 2 runs (10 atoms, 49 k-points): 15 s (bands at 3 k-points) and 25 s (bands at 28 k-points) on 4 vCPUs (AMD EPYC).", "Our DFT code, HSE06 single point (10 atoms, 64 k-points): 83 s on 16 vCPUs (Intel Xeon).", "Our DFT code, r²SCAN single point with band energies (10 atoms, 100 k-points, bands at 4 k-points): 15 s on 4 vCPUs (Intel Xeon 6975P-C).", "Our DFT code, r²SCAN DFPT Γ-point phonons, permittivity and Born charges with their ground state (10 atoms, 100 k-points, 200-point k-mesh for the density and further k-points of its own for the field's response): 6.9 min on 4 vCPUs (Intel Xeon Platinum 8488C).", "pydefect, finite-size charge corrections, 10 runs: 1 to 3 s each on 4 vCPUs (AMD EPYC), summing to 21 s.", "Its runs, timed or not, include those on the perfect crystal, and the semilocal search for the defect's structures."]}}